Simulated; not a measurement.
{"formula": "PbTmInBr6", "space_group": "P-31c", "property": "relaxed structure and formation energy", "method": {"name": "r²SCAN+rVV10", "program": "Our DFT code, and our DFT code for spin–orbit coupling"}, "notes": ["A learned potential took the relaxation's first steps, and DFT finished it. No distortion of lower symmetry was looked for, except any that an order of spins or orbitals brings, so the crystal may be unstable against one.", "The values with spin–orbit coupling rest on a further run, with no atom moved. All the others leave it out. In our tests on four compounds of Pb, formation energies lay 0.12 eV per atom below measured enthalpies on average without the coupling, and 0.03 below with it.", "The hull is built from a list of measured and predicted phases of these elements, in the same method. Most of those were relaxed by a learned potential and then loosely by DFT, which in a few left the potential's cell as it was.", "Through its 6 Br, Pb shares edges with 3 Tm, and corners with 6 In. Through its 6 Br, Tm shares edges with 3 Pb, and corners with 6 In. Through its 6 Br, In shares corners with 6 Pb and 6 Tm.", "Our list of phases has no other structure of this formula, so none was compared.", "Tm is calculated as trivalent, with its 4f electrons held in the core, so their moment and levels are left out. Its PAW file is pslibrary's, regenerated with an added f projector that was set by agreement with VASP.", "The gap in r²SCAN+rVV10 is usually too narrow, unless a real 4f level lies inside it.", "With spin–orbit coupling a gap in r²SCAN+rVV10 is usually too narrow, so it needn't be nearer the real one than the gap without."], "values": {"formation_energy_eV_per_atom": -1.428, "energy_above_hull_meV_per_atom": 35, "band_gap_eV": 3.33, "gap_is_direct": true, "least_direct_gap_eV": 3.33, "density_g_per_cm3": 4.96, "volume_Å3_per_atom": 36.07, "magnetic_order_without_4f_moments": "none", "formation_energy_with_spin_orbit_eV_per_atom": -1.393, "band_gap_with_spin_orbit_eV": 2.64, "least_direct_gap_with_spin_orbit_eV": 2.66, "dimensions_of_bonding": 3, "is_polar": false, "nearest_neighbours_Å": {"Tm–Br": 2.76, "Pb–Br": 3.02, "In–Br": 3.24}, "neighbours": {"Pb": "6 Br at 3.02 Å [PbBr₆ octahedron, angles 78 to 95°]", "Tm": "6 Br at 2.76 Å [TmBr₆ octahedron, angles 87 to 95°]", "In": "6 Br at 3.24 Å [InBr₆ octahedron, angles 85 to 95°]", "Br": "1 Tm at 2.76 Å, 1 Pb at 3.02 Å and 1 In at 3.24 Å"}, "lowest_mixture_of_other_formulas": [{"formula": "TmBr3", "space_group": "C2/m", "share_of_atoms": 0.444, "formation_energy_eV_per_atom": -2.12, "structure_is_by_analogy": true}, {"formula": "Pb2InBr5", "space_group": "P2_1/c", "share_of_atoms": 0.444, "formation_energy_eV_per_atom": -0.985, "structure_is_by_analogy": true}, {"formula": "InBr", "space_group": "Cmcm", "share_of_atoms": 0.111, "formation_energy_eV_per_atom": -0.741, "structure_is_from": "the Materials Project"}], "energy_above_that_mixture_meV_per_atom": 35}, "structure": {"cell": {"a": 7.503, "c": 13.318}, "sites": [["Pb", "2c", "1/3", "2/3", 0.25], ["Tm", "2d", "2/3", "1/3", 0.25], ["In", "2b", 0, 0, 0], ["Br", "12i", 0.0266, 0.3789, 0.6287]], "relaxed_in": "r²SCAN+rVV10", "before_relaxation": {"source": "a calculated one from the Alexandria database", "space_group": "P-31c", "cell": {"a": 7.59, "c": 14.121}, "sites": [["Pb", "2c", "1/3", "2/3", 0.25], ["Tm", "2d", "2/3", "1/3", 0.25], ["In", "2b", 0, 0, 0], ["Br", "12i", 0.0272, 0.3777, 0.6349]]}}, "notes_on_the_results": {"notes": ["The formation energy is relative to fcc Pb, hcp Tm (with weak ferromagnetic 5d moments in r²SCAN+rVV10; another order or stacking of that metal may lie slightly lower), fcc In and solid Br₂.", "Formation energies here have false steps from one lanthanide to the next. The energy above the hull mostly cancels these steps. These calculations overstate the lanthanides' contraction. In our r²SCAN tests against measured cells, insulators' volumes were typically 2% too large with Pr or Nd and 1 to 2% too small with Dy to Tm, against 0.5% too large with Y, La or Lu. Tm's empty 4f level may really lie below the conduction band, and narrow the gap.", "No moments survive from a start with parallel spins.", "The band gap is direct, at Γ.", "The earlier builds can't add it with PAW files that hold 4f electrons in the core. The two runs' gaps are 2.64 eV with the coupling and 3.33 eV without it, and the gap that is given adds that change to the ground state's own."], "on_the_method": {"known_error": "On compounds with a large volume per atom in our tests, it missed measured formation enthalpies by 0.06 eV per atom and volumes by 1.7% on average. Its competing phases and elements may have used any of our builds. Put on one zero, their energies agreed within 0.13 meV per atom in nine of ten, but about one magnetic run in fifty ended in another state."}}, "run_times": {"relaxation_and_ground_state": ["The learned potential PET-OMat, first guess at the structure, which DFT may not use (18 atoms): 13 s on 4 vCPUs (Intel Xeon).", "Our DFT code, r²SCAN+rVV10 single point (18 atoms, 18 k-points, spin-polarised): 33 s on 4 vCPUs (Intel Xeon).", "Our DFT code, r²SCAN+rVV10 relaxation, 2 runs (18 atoms): 5 s (75 k-points, 2 steps) and 6 s (18 k-points, 6 steps) on 16 vCPUs (AMD EPYC).", "Our DFT code, r²SCAN+rVV10 single point with band energies (18 atoms, 18 k-points, bands at 18 k-points): 5 s on 16 vCPUs (AMD EPYC).", "Our DFT code, r²SCAN+rVV10 single point with band energies (18 atoms, 18 k-points, bands at 3 k-points): 23 s on 4 vCPUs (Intel Xeon).", "Our DFT code, r²SCAN+rVV10 single point with band energies (18 atoms, 12 k-points, bands at 8 k-points): 13 s on 16 vCPUs (Intel Xeon).", "Our DFT code, r²SCAN+rVV10+SOC single point with band energies (18 atoms, 12 k-points, bands at 8 k-points, with a search for the band edges over many further k-points): 88 s on 16 vCPUs (Intel Xeon).", "Together these used 36 vCPU-minutes."]}}